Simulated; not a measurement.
{"formula": "Li3GdI2Br4", "space_group": "C2", "property": "effective masses", "method": {"name": "r²SCAN+rVV10 without spin–orbit coupling or phonons, as the bare bands' conductivity masses, averaged over each edge's carriers at 300 K", "program": "The DFT code and BoltzTraP2 26.3.1"}, "notes": ["A carrier's mass is the harmonic mean over directions.", "The distance to the next band is the least at one k-point, among the states within 0.1 eV of the edge.", "A density-of-states mass is that of one band with both spins which would hold as many carriers.", "Spin–orbit coupling on its heavy atoms can change the masses markedly.", "The moments are held in their order, which a real crystal may have lost at 300 K. Another order, even of nearly the same energy, can halve or double a heavy mass.", "Values are capped at 50 mₑ. A heavier mass is only rough, and the interpolation's noise can make it far too light.", "Coordinates of k are in the reciprocal axes of the conventional cell.", "The remaining notes are on the crystal's structure and ground state.", "The gap of a halide in r²SCAN+rVV10 is typically 25 to 35% too narrow, by our tests.", "With spin–orbit coupling a gap in r²SCAN+rVV10 is usually too narrow, so it needn't be nearer the real one than the gap without.", "r²SCAN+rVV10 can choose the wrong magnetic order, or give one to a crystal that really has none."], "caution": "Some of these results are doubtful; see the notes after them.", "structure": {"cell": {"a": 7.008, "b": 12.172, "c": 6.951, "beta": 107.6}, "sites": [["Li", "2a", 0, 0.0049, 0], ["Li", "2a", 0, 0.3599, 0], ["Li", "2b", 0, 0.5, 0.5], ["Gd", "2a", 0, 0.6822, 0], ["I", "4c", 0.2305, 0.1778, 0.2666], ["Br", "4c", 0.2262, 0.5109, 0.2403], ["Br", "4c", 0.2409, 0.853, 0.2287]], "relaxed_in": "r²SCAN+rVV10", "starting_structure": "a calculated one, made by putting other elements into a structure from the Materials Project or the Crystallography Open Database and relaxing it with the learned potential PET-OMat"}, "values": {"electron_mass_mₑ": "over 50", "electron_masses_by_direction_mₑ": {"along a": "over 50", "along b": "over 50", "normal to the ab plane": "over 50"}, "electron_density_of_states_mass_mₑ": 33, "effective_density_of_conduction_states_at_300_K_per_cm3": 4.7e+21, "conduction_bottom_at": "zone-boundary point k = (0, 1, 0.5)", "distance_to_the_next_conduction_band_of_its_spin_eV": 0.04, "distance_to_the_conduction_bottom_of_the_other_spin_eV": 0.82, "hole_mass_mₑ": 0.92, "hole_masses_by_direction_mₑ": {"along [101]": 0.38, "along [10−1]": 2.2, "along b": 5.9}, "hole_density_of_states_mass_mₑ": 1.1, "effective_density_of_valence_states_at_300_K_per_cm3": 2.9e+19, "valence_top_at": "zone-boundary point k = (0, 1, 0)", "distance_to_the_next_valence_band_of_its_spin_eV": 0.33, "distance_to_the_valence_top_of_the_other_spin_eV": 0.04}, "ground_state": {"method": "r²SCAN+rVV10", "program": "dft", "energy_above_hull_meV_per_atom": 23, "magnetic_order": "ferromagnetic", "kind_of_order_is_decided_in_this_method": false}, "notes_on_the_results": {"notes": ["Electrons, whose edge lies at the zone-boundary point k = (0, 1, 0.5): 1500 mₑ along a, 1600 along b and 2200 normal to the ab plane, with a harmonic mean of 1700. Their density-of-states mass, that of one band with both spins which would hold as many carriers as all their valleys do, is 32.6 mₑ. At the edge's own wavevector, the next band of its spin lies 0.05 eV higher. Among the states within 0.1 eV of the edge, that vertical distance falls to about 0.04 eV. The other spin's edge lies about 0.82 eV higher.", "HSE06 puts the conduction bottom at zone-boundary point k = (0.5, 0.5, −0.5), so the electrons' masses may differ from these.", "The conduction bottom is probably gadolinium's empty 4f level, as it chiefly was in 161 of the 162 similar crystals with such heavy electrons whose edges we analysed. The electrons' masses then depend strongly on where that level falls, and in one repeat a second code's was nearly three times as heavy.", "The remaining notes are on the crystal's structure and ground state.", "The magnetic order is undecided, since the lowest states are too close to rank with confidence."], "on_the_method": {"known_error": "We have no test on magnets or on bands as narrow as its electrons', whose masses depend strongly on the functional, and whose real carriers often hop as small polarons."}}, "run_times": {"this_property": ["r²SCAN+rVV10 single point with band energies, 6 runs (10 atoms, 160 k-points, spin-polarised): from 31 s (bands at 64 k-points) to 2.3 min (bands at 253 k-points) on 16 vCPUs (Intel Xeon), summing to 7.2 min.", "BoltzTraP2, band interpolation and Boltzmann transport (10 atoms, 11 bands, 702 irreducible k-points): 31 s on 4 vCPUs (AMD EPYC).", "Together these used 2.0 vCPU-hours."]}}